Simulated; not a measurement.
{"formula": "Ca2SnO4", "space_group": "Pbam", "property": "point defect", "of": {"defect": "Ni on Sn's site"}, "method": {"name": "HSE06 supercell at one k-point, with the atoms relaxed from where r²SCAN left them after a search in PBEsol, and corrected for its size", "program": "VASP 6.6.1, with our DFT code for the band gap and the permittivities, and pydefect 0.10.1 for the correction", "known_error": "Twelve levels of V to Ni in five semiconductors, none an oxide or halide, lay 0.2 eV too near the valence band on average and up to 0.75; those tests had no relaxation in the hybrid."}, "notes": ["Charges from +4 to −4 were calculated, in a supercell of 84 atoms whose images lie 11.3 Å apart. There, at one mean-value k-point, away from Γ, VASP relaxed 58 defect structures with PBEsol, and then, with r²SCAN, the best at each charge that the defect held. A relaxation stops, often at its first step in the second functional, once it is predicted to gain under 4 meV more in the first or 8 meV in the second, and that gain is counted. One that runs out of steps may have up to 50 meV left. The size correction (after Kumagai and Oba) uses a static permittivity of 10.6 to 12.8 by axis.", "The remaining notes are on the crystal's structure and ground state.", "The gap in r²SCAN is typically 20 to 30% too narrow, by our tests."], "caution": "Some of these results are doubtful; see the notes after them.", "values": {"stable_charges": null, "transition_levels": null}, "structure": {"cell": {"a": 5.743, "b": 9.717, "c": 3.266}, "sites": [["Ca", "4g", 0.0702, 0.3184, 0], ["Sn", "2b", 0, 0, 0.5], ["O", "4g", 0.2274, 0.0483, 0], ["O", "4h", 0.1357, 0.8073, 0.5]], "relaxed_in": "r²SCAN", "starting_structure": "a measured one from the Crystallography Open Database"}, "ground_state": {"method": "r²SCAN", "program": "our DFT code", "energy_above_hull_meV_per_atom": 0, "magnetic_order": "none"}, "notes_on_the_results": {"notes": ["VASP then relaxed the perfect cell and eight of the defect's structures in HSE06, on the same lattice. The perfect cell's atoms moved by up to 0.01 Å, which gained 0.03 eV, and the defect's structures were given the same moves beforehand. The valence-band top is the perfect cell's highest level, moved by r²SCAN's step from its k-point to the true top. The gap of 4.54 eV is HSE06's by our DFT code on r²SCAN's structure, plus the 0.04 eV by which relaxing widened it at the cell's k-point. These values leave out spin–orbit coupling, which hardly changes the ground state's gap.", "With r²SCAN, VASP also ran the states that are stable or nearly so in a larger supercell, of 224 atoms whose images lie 15.0 Å apart, but at a charge of +3, a carrier that was held in the first cell didn't stay localised there. So they all keep the first cell's energies, of which that state's is less sure than usual.", "Its levels in HSE06 aren't settled, since not every run finished soundly.", "Counting from the valence-band top, the study from r²SCAN's energies, in HSE06's gap of 4.50 eV on r²SCAN's structure, has (+3/+2) at 0.08 eV; (+2/+1) at 0.24 eV; (+1/0) at 0.73 eV; (0/−1) at 2.26 eV; (−1/−2) at 3.18 eV. Not all of that study's levels are settled.", "These further numbers aren't settled. By HSE06's own states, at +3, +2, 0, −1, −2, −3 and −4, (+2/0) lies 0.70 eV above the valence-band top, (0/−1) lies 1.71 eV above the valence-band top and (−1/−2) lies 1.88 eV below the conduction-band bottom."]}, "run_times": {"this_property": ["Our DFT code, r²SCAN single point (14 atoms, 60 k-points): 6 s on 4 vCPUs (Intel Xeon 6975P-C).", "Our DFT code, HSE06 single point with band energies (14 atoms, 30 k-points, bands at 7 k-points): 50 s on 16 vCPUs (AMD EPYC).", "Our DFT code, r²SCAN single point with band energies (14 atoms, 135 k-points, bands at 4 k-points): 12 s on 4 vCPUs (AMD EPYC).", "Our DFT code, r²SCAN DFPT Γ-point phonons, permittivity and Born charges with their ground state (14 atoms, 60 k-points, further k-points of its own for the field's response): 73 s on 4 vCPUs (Intel Xeon).", "pydefect, finite-size charge corrections, 71 runs: 2 to 3 s each on 4 vCPUs, summing to 2.9 min.", "Its runs, timed or not, include those on the perfect crystal, and the semilocal search for the defect's structures."]}}